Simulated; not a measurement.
{"formula": "MnOF", "space_group": "Pm", "property": "electric field gradients and quadrupole couplings", "method": {"name": "r²SCAN+U (U = 1.7 eV on Mn)", "program": "dft", "known_error": "In our tests on 74 crystals, none a known magnet or with a U, 83 quadrupole couplings lay typically 10% from the measured ones, but small ones can be far off, and in four salts with nearly degenerate d orbitals Fe's Mössbauer splittings were mostly 1.6 to 3 times too large."}, "notes": ["The gradients are for atoms at rest. Vzz is the tensor's principal value of largest size. A coupling is the size of eQVzz/h, for the isotope's tabulated quadrupole moment Q (Stone, IAEA, INDC(NDS)-0833, 2021). A site's number counts its element's sites in the structure's order.", "The gradients are those of the magnetic state, whose order, uneven filling of the orbitals or slight distortion can give a site a gradient or an asymmetry that the structure's symmetry forbids. Where it makes a site's atoms differ, the largest is given. An NQR line leaves out the hyperfine field of that order, which would split it.", "The remaining notes are on the crystal's structure and ground state.", "r²SCAN+U can choose the wrong magnetic order, or give one to a crystal that really has none."], "caution": "Some of these results are doubtful; see the notes after them.", "structure": {"cell": {"a": 4.741, "b": 3.01, "c": 14.142, "beta": 96.21}, "sites": [["Mn", "1a", 0, 0, 0], ["Mn", "1a", 0.052, 0, 0.6664], ["Mn", "1a", 0.1001, 0, 0.331], ["Mn", "1b", 0.485, 0.5, 0.1638], ["Mn", "1b", 0.5256, 0.5, 0.8324], ["Mn", "1b", 0.5767, 0.5, 0.5012], ["O", "1a", 0.2972, 0, 0.1003], ["O", "1a", 0.3378, 0, 0.767], ["O", "1a", 0.3902, 0, 0.4351], ["O", "1a", 0.7052, 0, 0.9006], ["O", "1a", 0.7689, 0, 0.5658], ["O", "1b", 0.2437, 0.5, 0.2677], ["F", "1a", 0.7306, 0, 0.23], ["F", "1b", 0.1927, 0.5, 0.9382], ["F", "1b", 0.2507, 0.5, 0.6044], ["F", "1b", 0.8012, 0.5, 0.0679], ["F", "1b", 0.8551, 0.5, 0.7295], ["F", "1b", 0.8965, 0.5, 0.3898]], "relaxed_in": "r²SCAN+U (U = 1.7 eV on Mn)", "starting_structure": "a calculated one from the Materials Project"}, "values": {"sites": {"Mn1": {"Vzz_1e21_V_per_m2": 1.0, "asymmetry": 0.42, "Vzz_axis": "along b", "isotope": "55Mn", "quadrupole_coupling_size_MHz": 7.98, "highest_NQR_line_MHz": 2.32}, "Mn2": {"Vzz_1e21_V_per_m2": -0.91, "asymmetry": 0.8, "Vzz_axis": "at 88° to its shortest bond (to O)", "isotope": "55Mn", "quadrupole_coupling_size_MHz": 7.28, "highest_NQR_line_MHz": 1.99}, "Mn3": {"Vzz_1e21_V_per_m2": -3.28, "asymmetry": 0.1, "Vzz_axis": "towards a neighbouring O", "isotope": "55Mn", "quadrupole_coupling_size_MHz": 26.2, "highest_NQR_line_MHz": 7.84}, "Mn4": {"Vzz_1e21_V_per_m2": 1.42, "asymmetry": 0.77, "Vzz_axis": "at 52° to its shortest bond (to O)", "isotope": "55Mn", "quadrupole_coupling_size_MHz": 11.4, "highest_NQR_line_MHz": 3.12}, "Mn5": {"Vzz_1e21_V_per_m2": -3.51, "asymmetry": 0.56, "Vzz_axis": "along b", "isotope": "55Mn", "quadrupole_coupling_size_MHz": 28.0, "highest_NQR_line_MHz": 7.97}, "Mn6": {"Vzz_1e21_V_per_m2": -3.91, "asymmetry": 0.05, "Vzz_axis": "along b", "isotope": "55Mn", "quadrupole_coupling_size_MHz": 31.2, "highest_NQR_line_MHz": 9.36}, "O1": {"Vzz_1e21_V_per_m2": -11.2, "asymmetry": 0.07, "isotope": "17O", "quadrupole_coupling_size_MHz": 6.96, "highest_NQR_line_MHz": 2.09}, "O2": {"Vzz_1e21_V_per_m2": -8.26, "asymmetry": 0.33, "isotope": "17O", "quadrupole_coupling_size_MHz": 5.11, "highest_NQR_line_MHz": 1.5}, "O3": {"Vzz_1e21_V_per_m2": -10.3, "asymmetry": 0.57, "isotope": "17O", "quadrupole_coupling_size_MHz": 6.35, "highest_NQR_line_MHz": 1.8}, "O4": {"Vzz_1e21_V_per_m2": -9.51, "asymmetry": 0.31, "isotope": "17O", "quadrupole_coupling_size_MHz": 5.89, "highest_NQR_line_MHz": 1.73}, "O5": {"Vzz_1e21_V_per_m2": -8.04, "asymmetry": 0.39, "isotope": "17O", "quadrupole_coupling_size_MHz": 4.98, "highest_NQR_line_MHz": 1.45}, "O6": {"Vzz_1e21_V_per_m2": -12.7, "asymmetry": 0.19, "isotope": "17O", "quadrupole_coupling_size_MHz": 7.88, "highest_NQR_line_MHz": 2.35}, "F1": {"Vzz_1e21_V_per_m2": -8.58, "asymmetry": 0.46}, "F2": {"Vzz_1e21_V_per_m2": -8.55, "asymmetry": 0.33}, "F3": {"Vzz_1e21_V_per_m2": -8.81, "asymmetry": 0.35}, "F4": {"Vzz_1e21_V_per_m2": -8.8, "asymmetry": 0.68}, "F5": {"Vzz_1e21_V_per_m2": -8.77, "asymmetry": 0.34}, "F6": {"Vzz_1e21_V_per_m2": -8.79, "asymmetry": 0.13}}}, "ground_state": {"method": "r²SCAN+U", "program": "dft", "energy_above_hull_meV_per_atom": 39, "magnetic_order": "ferrimagnetic", "kind_of_order_is_decided_in_this_method": false}, "notes_on_the_results": {"notes": ["By Löwdin's projections, Mn3's d orbitals hold 4.96 electrons, and dxy + dx²−y² − (dxz + dyz)/2 − dz² is −0.16, with z along the axis of Vzz; Mn5's d orbitals hold 4.98 electrons, and dxy + dx²−y² − (dxz + dyz)/2 − dz² is +0.17, with z along the axis of Vzz; Mn6's d orbitals hold 4.99 electrons, and dxy + dx²−y² − (dxz + dyz)/2 − dz² is +0.16, with z along the axis of Vzz. These counts move charge from anions to cations, so they compare only between sites with like neighbours, and to about 0.03 electron. A positive imbalance makes Vzz more positive, but uneven p orbitals, which aren't counted, often outweigh it.", "At O1, O2, O3, O4, O5, O6, F1, F2, F3, F4, F5 and F6, a coarser mesh of k-points may change the gradient by up to a quarter, or by 0.04 × 10²¹ V/m² where it is small.", "Where the asymmetry is near 1, Vzz's sign and axis say little.", "The remaining notes are on the crystal's structure and ground state.", "Another structure of this formula, one from the Materials Project in space group Cmmm, lies 26 meV per atom below the crystal.", "The magnetic order is undecided, since the lowest states are too close to rank with confidence.", "The electrons with a U may settle in several states, and this is the lowest that a search found in this cell.", "The crystal comes out as a metal with its U, which suits insulators: a U favours moments, and an order of charges or orbitals that would open a gap can be missed."]}, "run_times": {"this_property": ["r²SCAN+U single point with electric field gradients, 2 runs (18 atoms, spin-polarised): 3.7 min (432 k-points) and 4.3 min (1,008 k-points) on 16 vCPUs (Intel Xeon).", "r²SCAN+U single point (18 atoms, 432 k-points, spin-polarised): 2.0 min on 16 vCPUs (Intel Xeon).", "Together these used 2.7 vCPU-hours."]}}